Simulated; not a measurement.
{"formula": "K3Mg2SbO6", "space_group": "C2/m", "property": "refractive index and optical absorption", "method": {"name": "r²SCAN by independent particles, moved to HSE06's gap, without excitons, local fields, phonons or spin–orbit coupling", "program": "dft", "known_error": "In our tests on 54 crystals with direct gaps over 1.2 eV, it missed the refractive index measured below the gap by 3% on average, while Abbe numbers were about a quarter too high, and absorption near the edge was often only half the measured."}, "notes": ["If p, d or f levels of Sb form a band edge, spin–orbit coupling mixes them, which can shrink the spread between polarisations.", "The remaining notes are on the crystal's structure and ground state.", "The gap in r²SCAN is typically 20 to 30% too narrow, by our tests."], "structure": {"cell": {"a": 5.453, "b": 9.455, "c": 6.324, "beta": 106.63}, "sites": [["K", "2a", 0, 0, 0], ["K", "4g", 0, 0.3264, 0], ["Mg", "4h", 0, 0.1664, 0.5], ["Sb", "2d", 0, 0.5, 0.5], ["O", "4i", 0.2457, 0, 0.679], ["O", "8j", 0.2165, 0.3429, 0.6762]], "relaxed_in": "r²SCAN", "starting_structure": "a calculated one from the Alexandria database"}, "values": {"refractive_index_at_long_wavelengths": 1.74, "electronic_permittivity": 3.04, "refractive_index_at_589_nm": 1.77, "refractive_index_at_589_nm_by_polarisation": {"perpendicular to the ab plane": 1.75, "along a": 1.77, "along b": 1.78}, "birefringence_at_long_wavelengths": 0.023, "birefringence_at_589_nm": 0.024, "abbe_number": 47, "onset_of_direct_absorption_at_1_per_μm_eV": 5.25, "onset_above_band_gap_eV": 0.23, "onset_of_direct_absorption_at_10_per_μm_eV": 5.72, "direct_absorption_at_589_nm_per_μm": 0, "efficiency_of_an_ideal_solar_cell_0.5_μm_thick_by_direct_absorption_percent": 0.0}, "ground_state": {"method": "r²SCAN", "program": "dft", "energy_above_hull_meV_per_atom": 17, "magnetic_order": "none"}, "notes_on_the_results": {"notes": ["Every transition is moved up by 1.00 eV, which makes the least direct gap 5.22 eV, as in HSE06. The band gap in HSE06 is 5.02 eV, and without phonons nothing is absorbed between the two.", "The transition across r²SCAN's least direct gap, at Γ, is allowed: its Kane energy 2|p|²/m is 1.91 eV, as a mean over polarisations. Another strong transition lies only 0.10 eV higher, and isn't counted.", "Some polarisation reaches 1 per μm at 5.22 eV, and at 5.31 eV all of them do, a spread of 0.10 eV. The first polarisation lies nearly perpendicular to the ab plane and the last along b, 90° apart.", "Up to 12 eV, the mean ε₂, smoothed by 0.1 eV, has peaks of 1.4 at 7.0 eV, 1.3 at 7.9 eV and 5.9 at 9.9 eV.", "The onsets share the error of HSE06's gap. In our tests on crystals other than halides to which it gave 4 to 6 eV, HSE06 missed 14 measured band gaps by 0.4 eV on average, nearly always too narrow, and 28 edges of absorption by as much, either way."]}, "run_times": {"this_property": ["HSE06 single point with band energies (12 atoms, 36 k-points, bands at 3 k-points): 20 s on 16 vCPUs (Intel Xeon).", "r²SCAN single point with independent-particle optics (12 atoms, 100 k-points, 84 bands, k·p interpolation between the k-points): 27 s on 4 vCPUs (AMD EPYC).", "r²SCAN single point with independent-particle optics (12 atoms, 100 k-points, 1 k-point for the optics, 21 empty bands): 26 s on 4 vCPUs (Intel Xeon).", "Together these used 8.9 vCPU-minutes."]}}